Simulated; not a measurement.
{"formula": "BaAgP", "space_group": "P-6m2", "property": "Bader charges", "method": {"name": "r²SCAN+rVV10, with Bader's analysis of the density", "program": "our DFT code", "known_error": "In our tests on over 100 crystals, our DFT code's and VASP's mean charges of an element differed by 0.01 e in the median, and by about 0.3 e at most, in perchlorates, where our DFT code's match a calculation with all the electrons."}, "notes": ["A Bader charge is not an oxidation state: in a salt it's usually smaller, and in an alloy it also counts how the atoms share the space.", "Our own script averages the atoms' charges, and gives any maximum of the density on a bond between two like atoms of a non-metal or metalloid to those atoms."], "caution": "The crystal's structure or ground state is in some doubt; see the notes after the results.", "values": {"mean_charges_e": {"Ba": 1.33, "Ag": -0.17, "P": -1.16}, "mean_basin_volumes_Å3": {"Ba": 26.4, "Ag": 23.2, "P": 27.7}}, "structure": {"cell": {"a": 4.443, "c": 4.52}, "sites": [["Ba", "1a", 0, 0, 0], ["Ag", "1d", "1/3", "2/3", 0.5], ["P", "1f", "2/3", "1/3", 0.5]], "relaxed_in": "r²SCAN+rVV10", "starting_structure": "a calculated one from the Alexandria database"}, "ground_state": {"method": "r²SCAN+rVV10", "program": "our DFT code", "energy_above_hull_meV_per_atom": 21, "magnetic_order": "none"}, "notes_on_the_results": {"notes": ["The remaining notes are on the crystal's structure and ground state.", "The crystal lies 21 meV per atom above another structure of this formula, a measured one (COD 7209317) in space group P6_3/mmc.", "In r²SCAN+rVV10, a gap as narrow as this crystal's is often half the real one, or less."]}, "run_times": {"this_property": ["Our DFT code, r²SCAN+rVV10 single point with Bader charges (3 atoms, 648 k-points): 9 s on 4 vCPUs (AMD EPYC)."]}}